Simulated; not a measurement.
{"property": "binding of a point defect to a dislocation", "host": "GaSb", "host_structure": "zinc-blende", "dislocation": "90° Shockley partial", "burgers_vector": "1/6⟨112⟩, 2.50 Å long", "line": "⟨110⟩", "glide_plane": "{111}", "core": "Sb core", "form": "glide set, with the double-period reconstruction", "defect": "interstitial Be", "series": ["Interstitials at the 90° Shockley partial (Sb core; double period) in GaSb, by defect", "Interstitial Be at the dislocations of GaSb, by dislocation"], "definition": "The defect's energy in the perfect crystal less that at its best place found at the core, each over the same cell without it, so that a positive value means attraction. The defect is defined by the atoms added and removed, and may take any shape. The main value has the Fermi level at the middle of each method's own gap, and on each side the charge that HSE06 makes stable there, among those found. The cores' own bands keep their filling.", "cell": "A periodic cell of 576 atoms, 17.3 Å long along the line, has two straight dislocations of opposite sign, joined by a ribbon of intrinsic stacking fault. Each lies 21 Å from the nearest other, and the cell was strained to cancel its mean stress, except along the line. The two cores are chemically unlike, and can carry opposite charges, which shifts each one's electrostatic potential. One dislocation takes the defect.", "method": "Plane-wave PAW DFT in our DFT code, at 0 K, with no vibrations or spin–orbit coupling. Every run has a cutoff of 330 eV (the middle of its fade, and below the program's default for many elements), with our DFT code's larger frozen core for Sb, and Gaussian smearing of 0.01 eV. r²SCAN relaxed the structures, at its own lattice. The values in HSE06 and a dielectric-dependent r²SCAN hybrid (6.4% exact exchange, which is 1/ε∞ in r²SCAN) are single points on those. Each supercell's energy follows our DFT code's search for lower electronic states, magnetic ones included. The reference is a perfect supercell of 576 atoms with the same length along the line. Forces are under 0.02 eV/Å, at the k-point (¼, ¼, ¼). Charged cells have Kumagai and Oba's correction, with r²SCAN's static permittivity (a mean of 16.8), and the two cells are aligned by the potential at the atoms farthest from the cores. A charge counts only where our own test finds its carriers bound to the defect, and not spread through the cell or along a core. A carrier that only a hybrid's own relaxation would trap is missed.", "search": "At the core the learned potential PET-MAD made 96 relaxations, from unlike hollows and other places and from random leaps. At each charge of the main search another learned potential relaxed 76 starts. In 128 more in all, the interstitial had changed places with a near atom. DFT relaxed 43 structures: the lowest of those, and at other charges its own lowest and some with a bond opened, and some from forms that were found for like defects or in other cells. The perfect crystal was searched likewise, with 11 in DFT.", "known_errors": "This kind of calculation missed its small check against measurements. In Si, r²SCAN binds neutral O 44% and neutral B 90% more strongly than measured, and neutral Au 53% more weakly, though measurements average over sites. A weaker check of sites, mostly against images of nitride alloys, passed with 9 of 10: in eight cases in GaN, AlN and diamond (four from one experiment) r²SCAN puts the solute on the observed side of the core, as its size alone would, and in GaN it picks the dislocation that gathers more Al, but not the one that gathers more Mg. Binding energies in other hosts, and the charge levels, are unchecked. In 15 repeats, a cell with 1.8 times the atoms changed r²SCAN's binding by 0.025 eV (3%) on average, and by up to 0.08 eV (20%) for a charged dopant in GaAs. In 5, a longer line changed it by 0.016 eV (1%) on average. In 29 random cases, two searches from different seeds, one twice as wide and neither with exchanges of atoms, gave main values within 0.05 eV in 25. For a vacancy and an interstitial in SiC they differed by 0.6 and 0.7 eV (19 and 66%). In 6 cases the energy at some charge differed by over 0.1 eV, so the other charges and the levels are less sure. On 67 bindings in 14 semiconductors, r²SCAN in VASP differed by 0.024 eV (2%) on average, and at most by 0.18 eV (43%), for Cu in InP. That leaves out five in which VASP ended in another spin state, and those in which it gave no value. In 58 tests of r²SCAN, PBEsol and RPBE on small cells, these settings gave forces within 0.5% of those at 600 eV with the default cores.", "doubts": ["A charged defect's binding here includes the electrostatic potential of a charged line, which depends on the distance to the other core, and in a real crystal on its screening.", "Some of these results are doubtful; see the notes after them."], "charge": {"at_the_core": -2, "in_the_perfect_crystal": 0}, "binding_energy_eV": {"r²SCAN": 1.55, "HSE06": 1.49, "dielectric-dependent r²SCAN hybrid": 1.67}, "agreement": "All find attraction. They span 0.18 eV, or 11% of their mean size.", "by_charge": {"+2": {"r²SCAN at the core": "2 Ga + 3 Sb at 2.46–2.55 Å, 0.0 μB, and metastable, as freeing carriers to a band gains 1.66 eV", "r²SCAN in the perfect crystal": "3 Sb + 3 Ga at 2.52–2.70 Å, 0.0 μB, and metastable, as freeing carriers to a band gains 0.47 eV"}, "+1": {"r²SCAN at the core": "2 Ga + 3 Sb at 2.38–2.60 Å, 1.0 μB, and metastable, as freeing carriers to a band gains 1.56 eV", "r²SCAN in the perfect crystal": "4 Sb + 6 Ga at 2.63–3.16 Å, 1.0 μB, and metastable, as freeing carriers to a band gains 0.68 eV"}, "0": {"r²SCAN at the core": "3 Sb + 1 Ga at 2.34–2.49 Å, 0.0 μB, and metastable, as freeing carriers to a band gains 0.29 eV", "r²SCAN in the perfect crystal": "4 Sb + 1 Ga at 2.46–2.58 Å, 0.0 μB"}, "−1": {"r²SCAN at the core": "3 Sb + 1 Ga at 2.33–2.49 Å, 1.0 μB, and metastable, as freeing carriers to a band gains 0.42 eV", "r²SCAN in the perfect crystal": "not calculated"}, "−2": {"r²SCAN at the core": "1 Ga + 3 Sb at 2.18–2.58 Å, 0.0 μB", "r²SCAN in the perfect crystal": "not calculated"}, "−3": {"r²SCAN at the core": "1 Ga + 3 Sb at 2.19–2.56 Å, 1.0 μB, but not stable while the clean core is neutral, so the core itself may hold these carriers", "r²SCAN in the perfect crystal": "not calculated"}}, "charge_levels": {"about": "Transitions between the charges that count, in eV above the perfect crystal's valence edge, so with no shallow, hydrogen-like ones. HSE06 has only the charges that r²SCAN makes stable, or nearly so, in or near its gap, at the core or in the crystal. The core's are given only within the window in which the clean core stays neutral, as judged by the clean array's bands and by opening a bond to trap two carriers. Here it's narrowed by a deeper trap, which separate runs found by relaxing a guest's charged form without the guest.", "r²SCAN": {"crystal's_gap": 0.42, "in_the_perfect_crystal": "none found", "window": [0.07, 0.2], "at_the_core": "none found", "binding_eV_with_the_Fermi_level_at_the_window's_ends": [1.28, 1.54]}, "HSE06": {"crystal's_gap": 0.78, "in_the_perfect_crystal": "none found", "window": [0.1, 0.42], "at_the_core": "none found", "binding_eV_with_the_Fermi_level_at_the_window's_ends": [0.92, 1.56]}}, "structures_in_r²SCAN": {"about": "Of the main states. Atoms are given in Å from the guest, with z along the line, and at the core y normal to {111}. The crystal's nearest neighbours are 2.66 Å apart. An interstitial's clean site is the six nearest atoms of the clean cell. A Löwdin charge depends on its basis, and suits only a comparison of the two places.", "clean_core": {"period_ang": 8.67, "in_8.67_ang_of_line": {"rings_of_3_4_5_or_7_atoms": {"5": 4, "7": 8}, "atoms_without_their_four_usual_neighbours": {"Sb bonded to 3 Ga and 1 Sb": 4}}, "shortest_and_longest_bonds_ang": {"Ga–Sb": [2.6, 2.78], "Sb–Sb": [2.91, 2.91]}, "least_and_greatest_bond_angle_deg": [95, 134]}, "at_the_core": {"ang_from_the_core's_middle": 1.4, "side": "level with its middle", "clean_site's_Voronoi_volume_percent_over_the_crystal's": 5.0, "electron's_potential_energy_at_the_clean_site_over_the_far_atoms'_eV": -0.37, "nearest_atoms": "1 Ga + 3 Sb at 2.18–2.58 Å", "host_atoms_that_moved_over_0.3_bonds": 4, "Lowdin_charge_e": 1.35, "moment_added_to_the_cell_muB": 0.0, "charge_correction_eV": 0.15, "atoms": ["Be 0.00 0.00 0.00", "Ga -1.86 -0.68 0.91", "Sb -0.32 -1.08 -2.11", "Sb 2.20 -0.90 0.52", "Sb -0.94 2.38 0.38", "Ga 1.55 3.46 0.45", "Ga 3.47 -0.04 -1.61", "Sb -1.80 -1.18 3.50", "Ga -0.95 -3.64 -1.73", "Sb 2.86 2.58 -1.74", "Ga -1.89 -0.01 -3.89", "Ga 3.47 0.03 2.59", "Ga 2.50 -3.55 0.50", "Sb 2.18 -1.17 -3.63", "Ga -2.42 3.42 -1.64", "Sb 0.05 -4.47 0.58", "Sb -4.43 -1.06 0.46", "Ga -2.28 3.23 2.59", "Sb 2.91 2.65 2.63"]}, "in_the_perfect_crystal": {"nearest_atoms": "4 Sb + 1 Ga at 2.46–2.58 Å", "host_atoms_that_moved_over_0.3_bonds": 1, "Lowdin_charge_e": 1.31, "moment_added_to_the_cell_muB": 0.0, "relaxation_volume_from_the_cell's_pressure_ang3": 4.2, "atoms": ["Be 0.00 0.00 0.00", "Sb 1.16 -0.83 2.01", "Ga -1.20 0.85 -2.08", "Sb 0.01 2.58 0.02", "Sb -2.42 -0.87 0.02", "Sb 1.23 -0.87 -2.09", "Ga 0.00 0.00 4.24", "Ga 3.68 0.00 2.12", "Ga 1.22 -3.48 2.12", "Ga 2.48 3.55 -0.04", "Ga -1.28 3.55 2.14", "Ga 3.74 0.01 -2.20", "Ga 1.23 -3.53 -2.20", "Ga -3.78 0.02 2.14", "Ga -2.52 -3.53 -0.04", "Ga -1.25 3.63 -2.16", "Ga -3.84 -0.04 -2.16", "Ga 0.05 -0.04 -4.41"]}}, "notes_on_the_results": {"doubts": ["Atoms over two bonds from the defect moved by up to 1.4 Å, so the core has shifted or been rebuilt, and the value holds for one defect in each 17 Å of line.", "In r²SCAN the clean cell would itself take up charge at that Fermi level, so the neutral line isn't the true reference there.", "Our DFT code warned of gap_may_close in HSE06 and the dielectric-dependent r²SCAN hybrid."]}, "run_times": ["r²SCAN relaxation of the host alone in the dipole's cell, with a search for lower electronic states, in our DFT code (576 atoms): 64 s on one H100.", "a search of a defect's sites and shapes, with the learned potential PET-MAD, 2 runs (576 atoms): 368 to 767 s each on 16 vCPUs (AMD EPYC).", "r²SCAN relaxation of the defect in the dipole's cell, with a search for lower electronic states, in our DFT code, 43 runs (577 atoms): 63 to 221 s each on one H100.", "relaxations with a learned potential, and not DFT, 14 runs (577 atoms): 5 to 21 s each on one shared H100.", "r²SCAN relaxation of the host after the guest has left, in the dipole's cell, with a search for lower electronic states, in our DFT code, 8 runs (576 atoms): 77 to 103 s each on one H100.", "HSE06 single point of the defect in the dipole's cell, with a search for lower electronic states, in our DFT code, 2 runs (577 atoms): 134 to 151 s each on one H100.", "HSE06 single point of the host alone in the dipole's cell, with a search for lower electronic states, in our DFT code (576 atoms): 132 s on one H100.", "r²SCAN relaxation of carriers that the clean core traps, in the dipole's cell, with a search for lower electronic states, in our DFT code, 2 runs (576 atoms): 67 to 74 s each on one H100.", "HSE06 single point of carriers that the clean core traps, in the dipole's cell, with a search for lower electronic states, in our DFT code (576 atoms): 142 s on one H100.", "dielectric-dependent r²SCAN hybrid single point of the defect in the dipole's cell, with a search for lower electronic states, in our DFT code (577 atoms): 175 s on one H100.", "dielectric-dependent r²SCAN hybrid single point of the host alone in the dipole's cell, with a search for lower electronic states, in our DFT code (576 atoms): 180 s on one H100.", "r²SCAN relaxation of the host alone in the perfect supercell, with a search for lower electronic states, in our DFT code (576 atoms): 57 s on one H100.", "r²SCAN relaxation of the defect in the perfect supercell, with a search for lower electronic states, in our DFT code, 11 runs (577 atoms): 58 to 147 s each on one H100.", "HSE06 single point of the defect in the perfect supercell, with a search for lower electronic states, in our DFT code, 2 runs (577 atoms): 130 to 147 s each on one H100.", "HSE06 single point of the host alone in the perfect supercell, with a search for lower electronic states, in our DFT code (576 atoms): 136 s on one H100.", "dielectric-dependent r²SCAN hybrid single point of the defect in the perfect supercell, with a search for lower electronic states, in our DFT code (577 atoms): 177 s on one H100.", "dielectric-dependent r²SCAN hybrid single point of the host alone in the perfect supercell, with a search for lower electronic states, in our DFT code (576 atoms): 161 s on one H100."]}